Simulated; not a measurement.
{"formula": "V2CrNi", "space_group": "P4/mmm", "property": "plasma frequency and Fermi velocity", "method": {"name": "r²SCAN", "program": "The DFT code and BoltzTraP2 26.3.1", "known_error": "In our tests on 28 metals, its plasma frequencies missed the measured ones by 13% in the median and were mostly too high, most of all in the magnets Fe and FeSn, at 1.7 and 2.6 times the measured."}, "notes": ["BoltzTraP2 interpolated the bands from 864 irreducible k-points. The sums over the Fermi surface are at 300 K, without spin–orbit coupling. The plasma frequency is Drude's, unscreened. All electrons are taken to have one mean free path λ, which isn't calculated. Correlations that make electrons heavier are left out.", "These are the figures of the magnetic order that is given, and can change much with that order.", "The remaining notes are on the crystal's structure and ground state.", "r²SCAN puts the magnetic metals Cr, Fe and Co too low in energy beside many of their compounds, so one that has been made can seem unstable, most of all where that element is among its competing phases.", "r²SCAN can give a metal moments that are too large, or that the real one lacks, and can choose the wrong order."], "values": {"plasma_frequency_eV": 3.67, "rms_fermi_velocity_1e5_m_per_s": 3.4, "resistivity_times_mean_free_path_1e-16_ohm_m2": 13.4, "lowest_plasma_frequency_eV": 3.26, "highest_plasma_frequency_eV": 3.86, "resistivity_times_mean_free_path_along_best_axis_1e-16_ohm_m2": 11.9, "resistivity_times_mean_free_path_along_worst_axis_1e-16_ohm_m2": 18.0, "spin_polarisation_of_current_percent": 5}, "structure": {"cell": {"a": 2.95, "c": 5.684}, "sites": [["V", "2g", 0, 0, 0.2464], ["Cr", "1c", 0.5, 0.5, 0], ["Ni", "1d", 0.5, 0.5, 0.5]], "relaxed_in": "r²SCAN", "starting_structure": "a calculated one from the Alexandria database"}, "ground_state": {"method": "r²SCAN", "program": "dft", "energy_above_hull_meV_per_atom": 81, "magnetic_order": "ferrimagnetic"}, "notes_on_the_results": {"notes": ["The plasma frequency is 3.86 eV in the ab plane and 3.26 along c, with a root mean square of 3.67.", "The resistivity times λ is 11.9 × 10⁻¹⁶ Ω m² in the ab plane and 18.0 along c, with a harmonic mean of 13.4.", "The mean plasma frequency is 2.66 eV for the majority spin and 2.53 eV for the minority spin, which add in squares. In these sums the two spins have 0.36 and 0.20 states per eV and atom, with root-mean-square velocities of 3.06 and 3.94 × 10⁵ m/s. With one relaxation time, the current's spin polarisation is 5%, in favour of the majority spin."]}, "run_times": {"this_property": ["r²SCAN single point with band energies (4 atoms, 4,096 k-points, bands at 147 k-points, spin-polarised): 40 s on 4 vCPUs (Intel Xeon).", "r²SCAN single point with band energies, 4 runs (4 atoms, 4,096 k-points, spin-polarised): from 8 s to 19 s (both of those: bands at 320 k-points) on 16 vCPUs, summing to 46 s.", "BoltzTraP2, band interpolation and Boltzmann transport, 3 runs (4 atoms, 11 bands): from 5 s (147 irreducible k-points) to 11 s (864 irreducible k-points) on 4 vCPUs (AMD EPYC), summing to 23 s.", "Together these used 16 vCPU-minutes."]}}